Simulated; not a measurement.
{"formula": "ZrNi", "space_group": "Cmcm", "property": "sound speeds, the Debye temperature, and rough estimates of the thermal conductivity", "method": {"name": "Christoffel's equation for sound, starting from the crystal as relaxed in MS2", "program": "VASP 6.6.1", "run_in": "MS2", "by_quantity": ["Debye temperature, longitudinal speed of sound, transverse speed of sound: MS2, from the elastic constants"], "in_general": "The elastic constants, from strained cells in the ground state's own method, give the speeds and the Debye temperature. Cahill's model gives the conductivity of a glass, and Slack's formula a rough one for the crystal, with no scattering calculated and the anharmonicity guessed from Poisson's ratio. In our test on 51 measured crystals, with r²SCAN's elastic constants, Slack's was typically off by a factor of 2.6, either way. The ground state's own program gives the stresses. Our own scripts fit the elastic constants to them, and apply the published formulas."}, "values": {"longitudinal_sound_speed_of_a_polycrystal_in_km/s": 5.25, "shear_sound_speed_of_a_polycrystal_in_km/s": 2.43, "Debye_mean_of_the_sound_speeds_in_km/s": 2.68, "highest_sound_speed_in_any_direction_in_km/s": 5.85, "lowest_sound_speed_in_any_direction_in_km/s": 1.35, "acoustic_impedance_of_a_polycrystal_in_MRayl": 40.0, "Debye_temperature_from_the_elastic_constants_in_K": 315, "least_lattice_thermal_conductivity_at_300_K_by_Cahill's_model_in_W/(m_K)": 0.79, "lattice_thermal_conductivity_at_300_K_by_Slack's_formula_in_W/(m_K)": null}, "structure": {"cell": {"a": 3.272, "b": 9.944, "c": 4.022}, "sites": [["Zr", "4c", 0, 0.1389, 0.25], ["Ni", "4c", 0, 0.4176, 0.25]], "relaxed_in": "MS2", "starting_structure": "a measured one from the Crystallography Open Database"}, "notes_on_the_results": {"notes": ["Sound, from the elastic constants by VASP's MS2: in a polycrystal 5.25 km/s lengthwise and 2.43 in shear, from a bulk modulus of 150 GPa, a shear modulus of 44.9 GPa and a density of 7.61 g/cm³. Its acoustic impedance is 40.0 MRayl.", "The three waves' speeds in km/s are 5.09, 3.18 and 1.35 along a; 5.35, 3.48 and 1.35 along b; 5.35, 3.48 and 3.18 along c. Over all directions they range from 1.35 to 5.85.", "Debye temperature: 315 K, from a mean speed of 2.68 km/s, which is over the single crystal's directions and weights the slowest waves most.", "Cahill's model gives 0.79 W/(m K) at 300 K for the conductivity that its lattice would have as a glass, which is roughly the least that it could have.", "In MS2 it is a metal, whose electrons carry and scatter heat, so Slack's estimate is left out."]}, "run_times": {"this_calculation": ["The learned potential PET-OMat, finite-difference Hessian to precondition DFT's relaxation, 6 runs (4 atoms): 9 to 11 s each on 4 vCPUs (Intel Xeon), summing to 61 s.", "VASP, MS2 relaxation in a fixed cell for the elastic constants, 6 runs (4 atoms, 9,522 k-points): from 63 min (3 steps) to 2.7 h (7 steps) on 32 vCPUs, summing to 9.2 h.", "Together these used 294 vCPU-hours."]}}